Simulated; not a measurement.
{"formula": "Tl2NpGeSe4", "space_group": "P2/m", "property": "magnetic ground state among collinear orders", "method": {"name": "r²SCAN+rVV10", "program": "dft", "known_error": "On compounds of Ce, Yb and the actinides in our tests, it told rightly whether a magnet has a net moment or is an antiferromagnet in 29 of 41, and gave moments to 30 of 43 that have no magnetic order."}, "notes": ["The moments are spins alone, and a site's is that within a sphere whose radius is about 0.4 of its atom's shortest bond.", "A label such as Se1 counts that element's sites, in the structure's order.", "The values with spin–orbit coupling rest on a further run, with no atom moved and the spins started along c. All the others leave it out. A small change in an actinide's spin doesn't show that the coupling matters little.", "A partly filled 5f shell has several states in r²SCAN, and a calculation can end in one that is up to 0.1 eV per atom above the lowest, with another gap and another ranking of the magnetic orders.", "The moments on neptunium are the spins alone, without the orbital moment, which opposes the spin and is usually as large or larger. The real moments on neptunium, and their order, may be quite different, or they may vanish.", "r²SCAN puts the filled 5f levels of neptunium too high and the empty ones too low, so the real gap may be much wider than r²SCAN's."], "caution": "Some of these results are doubtful; see the notes after them.", "structure": {"cell": {"a": 7.164, "b": 4.146, "c": 7.873, "beta": 107.09}, "sites": [["Tl", "1a", 0, 0, 0], ["Tl", "1e", 0.5, 0.5, 0], ["Np", "1f", 0, 0.5, 0.5], ["Ge", "1g", 0.5, 0, 0.5], ["Se", "2m", 0.2354, 0, 0.7037], ["Se", "2n", 0.2626, 0.5, 0.3001]], "relaxed_in": "r²SCAN+rVV10", "starting_structure": "a calculated one from the Alexandria database"}, "values": {"magnetic_order": "antiferromagnetic", "kind_of_order_is_decided_in_this_method": true, "net_moment_μB_per_formula_unit": 0.0, "site_moments_μB": {"Np": [3.09, -3.09], "Se1": [0.06, -0.06], "Se2": [0.05, -0.05]}, "with_spin_orbit": {"sizes_of_spin_moments_μB": {"Np": 2.92}}, "without_it_on_the_same_k_points": {"sizes_of_spin_moments_μB": {"Np": 3.09}}, "list_of_orders": [{"order": "the ground state's order (spins opposed in none of the Np–Np pairs at 4.15 Å, all at 7.16 Å and none at 7.88 Å)", "energy_meV_per_magnetic_atom": -5.4}, {"order": "spins opposed in none of the Np–Np pairs at 4.15 Å, none at 7.16 Å and all at 7.88 Å", "energy_meV_per_magnetic_atom": -4.5}, {"order": "spins opposed in none of the Np–Np pairs at 4.15 Å, all at 7.16 Å and all at 7.88 Å", "energy_meV_per_magnetic_atom": -3.2}, {"order": "spins opposed in all of the Np–Np pairs at 4.15 Å, all at 7.16 Å and none at 7.88 Å", "energy_meV_per_magnetic_atom": -1.7}, {"order": "parallel spins", "energy_meV_per_magnetic_atom": 0}]}, "ground_state": {"method": "r²SCAN+rVV10", "program": "dft", "energy_above_hull_meV_per_atom": 44}, "notes_on_the_results": {"notes": ["By their coarse meshes of k-points, the list's energies can be several meV off.", "Spins are parallel out to 4.15 Å, and opposed in all of the Np–Np pairs at 7.16 Å and in none at 7.87 Å. The spins form alternating (100) layers, 6.8 Å apart.", "This is the lowest state found from eight collinear starts. The list's distances and energies, per Np, are from rougher runs with fewer k-points, on the structure relaxed from parallel spins. With the two compared states relaxed and with the full k-points, this state lies 5.4 meV per Np below parallel spins. The list leaves out further states, from 0.0 up."]}}